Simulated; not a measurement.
{"material": "amorphous Sn₅₀Zn₃₄Al₁₆ oxide", "nominal_atomic_percent": {"Al": 6.2, "O": 61.24, "Sn": 19.38, "Zn": 13.18}, "how_its_cells_were_made": "The learned potential PET-MAD-S 1.6 cooled 6 melts of about 98 atoms (starting temperature 3200 to 3800 K) at 69 to 83 K/ps, with its pressure corrected to DFT's, to 45% of their starting temperature, and then to 300 K in a few ps. VASP, in r²SCAN+rVV10 without spin, then relaxed each glass's atoms and volume at 0 K. Springs kept the hot anions from pairing. So fast a quench leaves more disorder than a real glass has, and the composition may really crystallise or unmix.", "cell": "Number 2 of 6. One cell's values scatter about the glass's.", "atoms_in_the_cell": {"Al": 6, "O": 60, "Sn": 19, "Zn": 13}, "structure": {"method": "A learned potential's quench, last relaxed in r²SCAN+rVV10 by our DFT code.", "cubic_cell_side_angstrom": 10.709, "positions_angstrom": {"Al": [[1.96, 7.33, 5.9], [5.06, 0.8, 5.05], [3.18, 10.27, 6.77], [4.06, 8.58, 4.12], [7.71, 2.96, 2.49], [7.89, 5.28, 0.85]], "O": [[6.91, 5.35, 7.4], [4.24, 4.82, 3.32], [3.61, 4.69, 8.8], [3.14, 1.9, 3.58], [9.87, 8.81, 8.19], [2.89, 8.66, 10.67], [5.69, 8.06, 3.57], [3.9, 10.02, 5.13], [9.56, 0.61, 7.46], [8.4, 1.32, 2.45], [7.53, 6.76, 1.81], [8.56, 8.57, 10.45], [0.21, 1.97, 5.17], [4.74, 4.16, 6.27], [7.29, 5.48, 9.96], [2.63, 8.48, 7.02], [9.97, 6.69, 3.08], [7.67, 2.86, 6.83], [3.59, 1.72, 9.32], [5.58, 2.43, 4.4], [1.79, 6.75, 9.09], [4.82, 6.52, 1.21], [9.04, 5.2, 5.84], [6.71, 4.42, 2.04], [8.12, 3.25, 4.2], [9.04, 0.74, 0.08], [3.23, 7.15, 4.71], [0.72, 2.39, 1.38], [0.68, 1.44, 9.42], [8.21, 9.39, 2.64], [1.38, 10.68, 6.76], [0.57, 4.02, 3.56], [1.62, 6.0, 1.51], [1.89, 5.66, 6.41], [10.1, 5.8, 8.42], [5.65, 9.96, 0.57], [2.13, 3.08, 7.39], [5.76, 3.23, 8.81], [6.5, 5.75, 4.73], [8.62, 3.14, 9.33], [8.43, 8.11, 5.65], [0.82, 0.1, 3.01], [0.3, 8.71, 1.07], [6.14, 2.05, 1.68], [10.47, 3.55, 7.31], [9.05, 3.82, 1.37], [3.52, 3.46, 1.05], [5.89, 8.48, 6.23], [0.96, 3.95, 10.06], [9.09, 10.48, 4.97], [4.1, 1.21, 6.59], [5.14, 7.2, 8.88], [7.09, 0.09, 8.81], [9.65, 6.16, 0.53], [2.85, 0.62, 0.79], [4.14, 9.89, 8.37], [6.59, 0.28, 5.96], [5.94, 10.62, 3.58], [0.44, 8.06, 5.43], [3.32, 8.94, 2.57]], "Sn": [[5.91, 6.15, 2.87], [6.86, 0.16, 1.83], [10.01, 2.51, 10.57], [9.15, 7.92, 1.61], [1.36, 4.9, 8.22], [4.07, 2.89, 7.74], [1.9, 9.82, 1.59], [8.75, 4.49, 7.77], [4.59, 2.91, 2.66], [1.21, 2.07, 3.41], [10.25, 9.56, 6.37], [3.37, 7.99, 8.8], [0.62, 1.75, 7.31], [8.94, 10.22, 9.28], [2.25, 2.38, 10.61], [10.68, 5.12, 2.02], [5.58, 5.26, 9.01], [7.08, 9.31, 4.73], [6.61, 3.9, 5.45]], "Zn": [[9.34, 7.19, 9.36], [3.35, 5.35, 1.47], [6.92, 6.91, 6.33], [7.16, 2.0, 8.7], [8.3, 1.3, 5.89], [9.64, 0.05, 3.13], [9.67, 6.75, 4.98], [9.95, 3.71, 5.06], [4.63, 8.4, 1.12], [3.56, 5.24, 5.2], [5.99, 9.84, 7.58], [1.3, 7.26, 0.13], [4.33, 0.15, 10.14]]}}, "density": {"method": "The volume that VASP's r²SCAN+rVV10 gave after the learned potential's quench.", "known_error": "It was 4% from the measured density (root mean square) in 45 oxide glasses and dense films.", "g_per_cm3": 5.72}, "thermal_conductivity": {"method": "Calculated by the harmonic theory of Allen and Feldman, in r²SCAN+rVV10 without spin, by our plane-wave PAW DFT code. That relaxed the cell's atoms again at its volume, to 0.003 eV/Å, and found its force constants by perturbation theory, at 500 eV and Γ. They were interpolated to 4×4×4 wavevectors, with the long-ranged forces of the Born charges. A mode's diffusivity sums its couplings to the others by the heat flux, and we gave that sum's delta function a Gaussian's standard deviation of 1.1 meV, which is four spacings of the lower half of the modes. The modes have Bose–Einstein statistics, and the structure is frozen at every temperature. Anharmonicity, the long free paths of sound waves, any electrons' heat and a film's interfaces are left out.", "known_error": "It usually reads low, and it failed its check on films. For about 55 bulk oxide glasses at room temperature, it gave a median 0.8 of the measured value, and 0.65 to 1.1 for eight in ten. About a quarter of those were measured as diffusivities, which we multiplied by our own heat capacities. For 19 oxide and nitride films the median was 0.8 too, but that range was 0.5 to 1.6, and it predicted the changes between one laboratory's films no better than assuming none. In–Zn and In–Ga–Zn oxides read 0.45 to 0.75, and no oxide of Hf or Zr could be checked. Other temperatures are nearly unchecked, and the cold values can be much lower still, as Si₃N₄'s was at 100 K.", "at_300_k_w_per_m_k": 0.775, "along_x_y_and_z_at_300_k_w_per_m_k": [0.738, 0.847, 0.738], "by_temperature_w_per_m_k": {"100 K": 0.422, "150 K": 0.561, "200 K": 0.659, "250 K": 0.727, "300 K": 0.775, "400 K": 0.834, "500 K": 0.867, "600 K": 0.886}}, "dielectric_response": {"method": "Perturbation theory in r²SCAN+rVV10 by our DFT code, on a shifted 2×2×2 mesh, with the ions' part from the harmonic modes at Γ. One soft mode can dominate that part in a cell.", "known_error": "These weren't themselves checked against measurements. In 356 oxide cells both constants were a median 2% above those of a method in VASP, whose static constant erred by about 25% against measured oxides. That one was 1.6 to 1.8 times too high for five of nine films with much La or Zr, and only 0.4 to 0.6 of the four highest measured constants, those of Nb₂O₅, SrTa₂O₆, LaLuO₃ and a bismuth borate.", "electronic_dielectric_constant": 3.92, "static_dielectric_constant": 16.9, "mean_born_charges_e": {"Al": 2.94, "O": -2.01, "Sn": 3.97, "Zn": 2.11}}, "run_times": ["r²SCAN+rVV10 relaxation, perturbation theory with a field and Allen–Feldman sums in our DFT code (98 atoms): 555 s on 16 vCPUs (AMD EPYC)."]}